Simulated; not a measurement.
{"formula": "Sc5Zr", "space_group": "Cm", "property": "magnetic ground state among collinear orders", "method": {"name": "r²SCAN", "program": "dft", "known_error": "On metals with no moment on V to Ni or in an f shell in our tests, it told rightly whether a magnet has a net moment or is an antiferromagnet in 4 of 7, gave moments to 7 of 18 that have no magnetic order, and made weak magnets' moments several times too large. Its competing phases and elements may have used one too. Put on one zero, their energies agreed within 0.13 meV per atom in nine of ten, but about one magnetic run in fifty ended in another state."}, "notes": ["The moments are spins alone, and a site's is that within a sphere whose radius is about 0.4 of its atom's shortest bond.", "A label such as Sc1 counts that element's sites, in the structure's order.", "The polarisation is averaged over about 0.1 eV.", "r²SCAN can give a metal moments that are too large, or that the real one lacks, and can choose the wrong order."], "caution": "Some of these results are doubtful; see the notes after them.", "values": {"magnetic_order": "ferromagnetic", "kind_of_order_is_decided_in_this_method": false, "net_moment_μB_per_formula_unit": 2.47, "magnetisation_T": 0.2, "site_moments_μB": {"Sc1": 0.32, "Sc2": 0.33, "Sc3": 0.37, "Sc4": 0.25, "Sc5": 0.39, "Zr": -0.11}, "spin_polarisation_at_fermi_level_percent": 11, "list_of_orders": [{"order": "parallel spins", "energy_meV_per_magnetic_atom": 0}, {"order": "spins opposed in all of the Sc2–Sc3 pairs at 3.29 Å and all of the Sc3–Sc5 pairs at 4.60 Å (0.3 μB on only 3/5 of the Sc)", "energy_meV_per_magnetic_atom": 2.3}, {"order": "spins opposed in all of the Sc4–Sc5 pairs at 3.29 Å, none of the Sc2–Sc3 pairs at 3.29 Å and none of the Sc3–Sc5 pairs at 4.60 Å (0.3 μB on only 4/5 of the Sc)", "energy_meV_per_magnetic_atom": 3.7}]}, "structure": {"cell": {"a": 11.934, "b": 3.287, "c": 7.762, "beta": 104.26}, "sites": [["Sc", "2a", 0, 0, 0], ["Sc", "2a", 0.0615, 0, 0.602], ["Sc", "2a", 0.3345, 0, 0.6593], ["Sc", "2a", 0.3897, 0, 0.2762], ["Sc", "2a", 0.7206, 0, 0.9459], ["Zr", "2a", 0.6708, 0, 0.3311]], "relaxed_in": "r²SCAN", "starting_structure": "a calculated one from the Alexandria database"}, "ground_state": {"method": "r²SCAN", "program": "dft", "energy_above_hull_meV_per_atom": 9}, "notes_on_the_results": {"notes": ["By their coarse meshes of k-points, the list's energies can be several meV off.", "The magnetic order is undecided, since the lowest states are too close to rank with confidence. One of them has opposed spins and no net moment, and the values are for another.", "This is the lowest state found from 41 collinear starts. The list's distances and energies, per Sc, are from rougher runs with fewer k-points, on the structure relaxed from parallel spins. With the two compared states relaxed and with the full k-points, the best other state lies 2.0 meV per Sc higher. The list leaves out further states, from +5.6 up."]}}